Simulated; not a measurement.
{"material": "amorphous Hf₇₂Si₂₈ oxynitride with 18% N", "family": "amorphous high-κ oxides", "design": {"base": "Hf", "second": "Si", "second_percent": 28, "third": null, "third_percent": 0, "fourth": null, "fourth_percent": 0, "nitrogen": 18}, "nominal_atomic_percent": {"Hf": 25.4, "N": 11.65, "O": 53.07, "Si": 9.88}, "method": "One cell of this glass, which learned potentials quenched from the melt and DFT then relaxed. One cell's values scatter about the glass's. Springs kept the hot anions from pairing. So fast a quench leaves more disorder than a real glass has, and the composition may really crystallise or unmix. VASP then calculated the cells in r²SCAN+rVV10 at one k-point, without spin. A cell counts as relaxed if no force is over 0.15 eV/Å. A learned potential proposes how the ions follow a strain or a field, and directions in which it slides are pinned. That can leave one cell's modulus a fifth too high. The moduli are Voigt's averages, an upper bound. Neighbours are counted within 1.32 times the cation's usual distance to its three nearest anions, and their means are over the cations. The mean bond length averages each kind of bond's median. The formation energy is from the elements' crystals and molecules, whose runs had their own cutoff and k-meshes, with no correction. The electrons' responses are plain r²SCAN's. The spectrum is of independent electrons on a finer mesh, with the empty bands raised by HSE06's shift. Tauc's line is fitted where α is 30,000 to 200,000 per cm, and no gap is given where it ends well below the cells' lowest transitions. The index is at 633 nm, from ε∞ in a finite field, with that spectrum's dispersion.", "check_against_measurements": {"summary": "Against measurements on dense films and bulk glasses of oxides and oxynitrides, this method's mean error, and its root-mean-square error in a change, were: density 1% low and 5% (45 cases); Young's modulus 18% low and 21% (29 cases); index 1% high and 3% (34 cases); dielectric constant κ 3% low and 37% (76 cases); Tauc gap 13% low and 23% (31 cases, and 1 with no value). Over amorphous materials of all sorts, they were 1% high and 2% for 50 bond lengths, and 1% high and 13% for 53 coordination numbers. No formation energy or thermal conductivity was compared.", "properties": {"density": {"bar": "met", "least_change_taken_as_resolved": "12%"}, "Young's modulus": {"bar": "missed, with an error in a change of 21% (23% among films), against a bar of 11% and 64% for predicting no change", "least_change_taken_as_resolved": "26%"}, "refractive index": {"bar": "missed, with an error in a change of 4.1% among films, against a bar of 3.5% and 19% for predicting no change", "least_change_taken_as_resolved": "7%"}, "dielectric constant κ": {"bar": "missed, with an error in a change of 37% (45% among films), against a bar of 15% and 90% for predicting no change", "least_change_taken_as_resolved": "57%"}, "Tauc gap": {"bar": "missed, with an error in a change of 23%, against a bar of 9% and 39% for predicting no change", "least_change_taken_as_resolved": "26%"}, "mean bond length": {"bar": "missed, with an error in a change of 2.7% among films, against a bar of 2% and 22% for predicting no change", "least_change_taken_as_resolved": "4%"}, "mean coordination number": {"bar": "missed, with an error in a change of 13% (15% among films), against a bar of 10% and 69% for predicting no change", "least_change_taken_as_resolved": "17%"}}}, "atoms_in_the_cell": {"Hf": 26, "N": 12, "O": 54, "Si": 10}, "density_g_per_cm3": 7.716, "youngs_modulus_gpa": 132.236, "mean_coordination": 5.528, "mean_bond_length_angstrom": 2.012, "formation_energy_ev_per_atom": -3.09, "static_dielectric_constant": 14.847, "refractive_index": 2.058, "tauc_gap_ev": 4.244, "bulk_modulus_gpa": 116.909, "shear_modulus_gpa": 50.415, "electronic_dielectric_constant": 4.09, "hse06_gap_between_levels_at_gamma_ev": 4.269, "failures": [], "structure_from_the_learned_potential": {"cubic_cell_side_angstrom": 10.874, "positions_angstrom": {"Hf": [[4.667, 2.178, 6.012], [4.471, 5.254, 10.391], [10.471, 5.299, 9.998], [2.867, 5.687, 2.841], [5.51, 5.998, 5.916], [6.85, 0.508, 3.114], [0.475, 2.024, 9.841], [10.421, 10.805, 1.388], [8.655, 1.798, 6.1], [9.16, 4.99, 6.286], [8.359, 3.808, 2.914], [8.348, 8.57, 0.78], [4.527, 9.118, 6.558], [9.451, 10.508, 9.002], [2.603, 7.106, 8.452], [7.698, 1.396, 0.235], [6.622, 3.698, 7.996], [6.366, 0.568, 8.213], [1.313, 7.742, 0.844], [10.226, 8.228, 4.032], [1.185, 3.085, 4.566], [7.084, 8.103, 3.936], [4.734, 8.533, 1.343], [1.796, 4.061, 7.525], [5.035, 2.757, 1.895], [3.423, 0.101, 3.467]], "N": [[3.562, 10.239, 1.57], [4.882, 2.192, 8.27], [10.095, 6.453, 5.098], [3.347, 9.501, 4.866], [1.634, 6.099, 7.057], [0.239, 4.178, 6.069], [4.457, 7.339, 10.165], [1.671, 1.075, 3.766], [6.343, 4.967, 9.769], [0.979, 5.877, 1.686], [4.877, 1.558, 3.777], [9.706, 1.215, 10.776]], "O": [[7.082, 7.505, 8.683], [8.283, 0.319, 7.452], [0.071, 0.756, 8.392], [2.41, 8.809, 7.154], [6.971, 6.052, 4.202], [6.776, 3.246, 0.81], [0.19, 3.849, 8.78], [1.358, 0.625, 0.409], [4.385, 7.087, 7.273], [7.175, 5.433, 6.848], [1.816, 5.147, 4.456], [2.316, 2.487, 8.965], [5.74, 7.187, 2.426], [9.427, 5.97, 8.228], [8.241, 10.454, 1.586], [8.238, 1.97, 2.388], [10.034, 9.388, 10.845], [2.229, 3.666, 2.507], [3.072, 7.462, 1.846], [8.99, 7.031, 10.394], [4.54, 5.689, 4.054], [5.904, 1.06, 1.297], [7.529, 10.616, 9.828], [8.916, 4.393, 0.052], [6.645, 2.151, 6.549], [1.443, 7.557, 4.817], [5.918, 8.108, 5.562], [0.559, 9.805, 5.309], [8.728, 7.808, 2.543], [0.572, 3.684, 0.316], [7.314, 5.47, 1.687], [9.432, 8.649, 8.263], [3.654, 0.508, 9.987], [10.112, 10.75, 3.384], [5.401, 9.454, 8.531], [10.542, 3.687, 2.897], [8.622, 3.358, 7.478], [6.425, 8.629, 0.096], [8.533, 3.604, 4.836], [2.224, 9.12, 10.427], [4.572, 5.005, 1.649], [8.611, 8.858, 4.88], [3.119, 5.103, 8.953], [7.184, 2.163, 9.318], [4.082, 3.02, 10.864], [0.396, 8.874, 2.178], [6.201, 3.896, 3.198], [7.747, 0.677, 4.773], [5.987, 9.565, 2.956], [5.051, 0.177, 6.551], [4.989, 4.157, 6.512], [1.012, 6.79, 9.88], [10.609, 1.576, 5.365], [2.649, 2.835, 6.004]], "Si": [[7.335, 4.666, 0.221], [1.951, 8.918, 5.563], [0.825, 5.959, 5.547], [0.328, 0.357, 4.453], [8.699, 7.333, 8.779], [0.79, 4.205, 1.814], [3.792, 2.075, 9.516], [5.804, 8.151, 9.469], [2.708, 10.559, 0.155], [5.913, 5.567, 2.897]]}}, "structure_relaxed_by_dft": {"cubic_cell_side_angstrom": 10.861, "positions_angstrom": {"Hf": [[4.672, 2.174, 5.994], [4.461, 5.239, 10.384], [10.458, 5.283, 9.978], [2.87, 5.69, 2.843], [5.49, 6.002, 5.929], [6.863, 0.492, 3.1], [0.462, 2.025, 9.814], [10.427, 10.804, 1.399], [8.648, 1.803, 6.097], [9.125, 5.0, 6.251], [8.359, 3.807, 2.897], [8.345, 8.56, 0.781], [4.517, 9.114, 6.57], [9.447, 10.498, 8.995], [2.575, 7.107, 8.451], [7.687, 1.397, 0.23], [6.623, 3.699, 7.989], [6.368, 0.568, 8.201], [1.309, 7.753, 0.842], [10.215, 8.222, 4.026], [1.193, 3.083, 4.554], [7.078, 8.085, 3.946], [4.738, 8.511, 1.348], [1.806, 4.046, 7.522], [5.023, 2.759, 1.895], [3.404, 0.103, 3.451]], "N": [[3.545, 10.214, 1.563], [4.891, 2.209, 8.258], [10.084, 6.42, 5.047], [3.338, 9.509, 4.864], [1.627, 6.092, 7.048], [0.246, 4.175, 6.057], [4.454, 7.332, 10.177], [1.646, 1.073, 3.722], [6.336, 4.976, 9.76], [0.97, 5.888, 1.695], [4.853, 1.559, 3.768], [9.703, 1.205, 10.764]], "O": [[7.076, 7.503, 8.673], [8.279, 0.32, 7.446], [0.069, 0.759, 8.358], [2.397, 8.795, 7.145], [6.972, 6.034, 4.218], [6.764, 3.245, 0.812], [0.187, 3.836, 8.758], [1.36, 0.622, 0.386], [4.384, 7.087, 7.295], [7.163, 5.445, 6.847], [1.829, 5.14, 4.453], [2.315, 2.475, 8.955], [5.738, 7.167, 2.432], [9.413, 5.954, 8.208], [8.238, 10.443, 1.575], [8.233, 1.969, 2.378], [10.04, 9.37, 10.849], [2.229, 3.672, 2.498], [3.067, 7.451, 1.839], [8.983, 7.011, 10.391], [4.532, 5.693, 4.063], [5.904, 1.058, 1.306], [7.527, 10.599, 9.817], [8.912, 4.373, 0.061], [6.643, 2.164, 6.541], [1.425, 7.551, 4.813], [5.878, 8.1, 5.544], [0.549, 9.801, 5.303], [8.721, 7.808, 2.548], [0.578, 3.687, 0.308], [7.317, 5.46, 1.698], [9.435, 8.631, 8.267], [3.673, 0.507, 9.974], [10.064, 10.738, 3.392], [5.395, 9.442, 8.528], [10.525, 3.692, 2.885], [8.621, 3.358, 7.466], [6.427, 8.618, 0.101], [8.521, 3.589, 4.823], [2.214, 9.106, 10.379], [4.568, 4.994, 1.648], [8.599, 8.827, 4.905], [3.116, 5.099, 8.939], [7.186, 2.166, 9.303], [4.075, 3.024, 10.851], [0.407, 8.883, 2.198], [6.186, 3.884, 3.204], [7.72, 0.679, 4.778], [5.988, 9.536, 2.949], [5.057, 0.182, 6.551], [4.979, 4.158, 6.504], [1.014, 6.766, 9.885], [10.596, 1.582, 5.354], [2.653, 2.818, 5.989]], "Si": [[7.328, 4.661, 0.222], [1.942, 8.913, 5.553], [0.816, 5.933, 5.54], [0.313, 0.36, 4.442], [8.691, 7.314, 8.772], [0.791, 4.214, 1.806], [3.798, 2.075, 9.498], [5.797, 8.138, 9.466], [2.709, 10.541, 0.136], [5.909, 5.553, 2.911]]}}, "run_times": ["melt and quench on the learned potential PET-MAD-S 1.6 (with VASP's single points, to correct its pressure), 6 runs (102 atoms): 6,041 to 6,785 s each on 4 vCPUs (AMD EPYC).", "r²SCAN+rVV10 relaxation in VASP, 6 runs (102 atoms): 452 to 804 s each on 16 vCPUs (AMD EPYC, Intel Xeon).", "r²SCAN response to a field in VASP, 4 runs (102 atoms): 823 to 1,885 s each on 16 vCPUs (AMD EPYC, Intel Xeon).", "r²SCAN+rVV10 force constants in VASP, 4 runs (102 atoms): 500 to 725 s each on 16 vCPUs (AMD EPYC, Intel Xeon).", "r²SCAN+rVV10 elastic constants in VASP, 6 runs (102 atoms): 852 to 1,922 s each on 16 vCPUs (AMD EPYC).", "HSE06 levels in VASP, 4 runs (102 atoms): 266 to 299 s each on 16 vCPUs (AMD EPYC).", "r²SCAN optical spectrum in VASP, 4 runs (102 atoms): 522 to 817 s each on 16 vCPUs (AMD EPYC)."]}